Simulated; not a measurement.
{"formula": "LaIn2SnTe4", "space_group": "P2/m", "property": "electric field gradients and quadrupole couplings", "method": {"name": "r²SCAN+rVV10", "program": "dft", "known_error": "In our tests on 74 crystals, 83 quadrupole couplings of various elements lay typically 10% from the measured ones, and within 25% four times in five, though small ones can be far off."}, "notes": ["The gradients are for atoms at rest. Vzz is the tensor's principal value of largest size. A coupling is the size of eQVzz/h, for the isotope's tabulated quadrupole moment Q (Stone, IAEA, INDC(NDS)-0833, 2021). A site's number counts its element's sites in the structure's order.", "Spin–orbit coupling is left out, which can move the gradients at and beside In, Sn and Te. In our tests it moved some heavy elements' by next to nothing, and Bi's in Bi₂Se₃ by over half."], "caution": "Some of these results are doubtful; see the notes after them.", "values": {"sites": {"La": {"Vzz_1e21_V_per_m2": 1.16, "asymmetry": 0.79, "isotope": "139La", "quadrupole_coupling_size_MHz": 5.79, "highest_NQR_line_MHz": 1.16}, "In1": {"Vzz_1e21_V_per_m2": 2.22, "asymmetry": 0.33, "Vzz_axis": "at 80° to its shortest bond (to Te)", "isotope": "115In", "quadrupole_coupling_size_MHz": 41.5, "highest_NQR_line_MHz": 6.85}, "In2": {"Vzz_1e21_V_per_m2": 0.39, "asymmetry": 0.29, "Vzz_axis": "at 50° to its shortest bond (to Te)", "isotope": "115In", "quadrupole_coupling_size_MHz": 7.33, "highest_NQR_line_MHz": 1.21}, "Sn": {"Vzz_1e21_V_per_m2": 3.53, "asymmetry": 0.47}, "Te1": {"Vzz_1e21_V_per_m2": -18.7, "asymmetry": 0.4}, "Te2": {"Vzz_1e21_V_per_m2": 14.6, "asymmetry": 0.62}}}, "structure": {"cell": {"a": 7.899, "b": 4.46, "c": 7.996, "beta": 108.94}, "sites": [["La", "1a", 0, 0, 0], ["In", "1f", 0, 0.5, 0.5], ["In", "1g", 0.5, 0, 0.5], ["Sn", "1e", 0.5, 0.5, 0], ["Te", "2m", 0.2493, 0, 0.7521], ["Te", "2n", 0.2492, 0.5, 0.2457]], "relaxed_in": "r²SCAN+rVV10", "starting_structure": "a calculated one from the Alexandria database"}, "ground_state": {"method": "r²SCAN+rVV10", "program": "dft", "energy_above_hull_meV_per_atom": 114, "magnetic_order": "none"}, "notes_on_the_results": {"notes": ["By Löwdin's projections, In1's p orbital along the axis of Vzz holds 0.47 electrons, and the two across it 0.48 each on average; In2's p orbital along the axis of Vzz holds 0.43 electrons, and the two across it 0.43 each on average. These counts move charge from anions to cations, so they compare only between sites with like neighbours, and to about 0.03 electron. In our tests an imbalance of under 0.2 electron followed the gradient poorly.", "At La, Sn, Te1 and Te2, a coarser mesh of k-points may change the gradient by up to a quarter, or by 0.04 × 10²¹ V/m² where it is small."]}, "run_times": {"this_property": ["r²SCAN+rVV10 single point with electric field gradients, 2 runs (8 atoms): 25 s (686 k-points) and 32 s (1,458 k-points) on 16 vCPUs (AMD EPYC).", "r²SCAN+rVV10 single point (8 atoms, 336 k-points): 12 s on 16 vCPUs (AMD EPYC).", "Together these used 18 vCPU-minutes."]}}